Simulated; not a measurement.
{"formula": "NiPdCuGa", "space_group": "I-4m2", "property": "relaxed structure and formation energy", "method": {"name": "r²SCAN", "program": "dft", "known_error": "On alloys and other crystals with few anions or none in our tests, it missed measured formation enthalpies by 0.05 eV per atom and volumes by 1.5% on average. Its competing phases and elements may have used any of our builds. Put on one zero, their energies agreed within 0.13 meV per atom in nine of ten, but about one magnetic run in fifty ended in another state."}, "notes": ["A learned potential took the relaxation's first steps, and DFT finished it. No distortion of lower symmetry was looked for, except any that an order of spins or orbitals brings, so the crystal may be unstable against one.", "The hull is built from a list of measured and predicted phases of these elements, in the same method. Most of those were relaxed by a learned potential and then loosely by DFT, which in a few left the potential's cell as it was.", "In our tests the cohesive energies of 22 transition metals missed by 0.4 eV per atom on average, and a compound carries its elements' errors in proportion.", "The states at the Fermi level are averaged over about 0.1 eV.", "Our list of phases has no other structure of this formula, so none was compared."], "values": {"formation_energy_eV_per_atom": -0.339, "energy_above_hull_meV_per_atom": 39, "cohesive_energy_eV_per_atom": 4.21, "band_gap_eV": 0.0, "states_at_fermi_level_per_eV_per_atom": 0.27, "unenhanced_sommerfeld_coefficient_mJ_per_K2_per_mol_of_atoms": 0.64, "density_g_per_cm3": 9.85, "volume_Å3_per_atom": 12.58, "magnetic_order": "none", "dimensions_of_bonding": 3, "is_polar": false, "nearest_neighbours_Å": {"Ni–Cu": 2.57, "Ni–Ga": 2.57, "Pd–Cu": 2.57}, "neighbours": {"Ni": "4 Cu at 2.57 Å, 4 Ga at 2.57 Å and 4 Pd at 2.72 Å [cuboctahedron]", "Pd": "4 Cu at 2.57 Å, 4 Ga at 2.57 Å and 4 Ni at 2.72 Å [cuboctahedron]", "Cu": "4 Ni at 2.57 Å, 4 Pd at 2.57 Å and 4 Ga at 2.72 Å [cuboctahedron]", "Ga": "4 Ni at 2.57 Å, 4 Pd at 2.57 Å and 4 Cu at 2.72 Å [cuboctahedron]"}, "shortest_distances_of_other_pairs_Å": {"Ni–Ni": 3.85, "Pd–Pd": 3.85, "Cu–Cu": 3.85, "Ga–Ga": 3.85}, "lowest_mixture_of_other_formulas": [{"formula": "Ni2CuGa", "space_group": "I4/mmm", "share_of_atoms": 0.5, "formation_energy_eV_per_atom": -0.26, "structure_is_from": "our own calculations"}, {"formula": "Pd2CuGa", "space_group": "I4/mmm", "share_of_atoms": 0.5, "formation_energy_eV_per_atom": -0.495, "structure_is_from": "OQMD"}], "energy_above_that_mixture_meV_per_atom": 39}, "structure": {"cell": {"a": 3.852, "c": 6.781}, "sites": [["Ni", "2a", 0, 0, 0], ["Pd", "2b", 0, 0, 0.5], ["Cu", "2c", 0, 0.5, 0.25], ["Ga", "2d", 0, 0.5, 0.75]], "relaxed_in": "r²SCAN", "before_relaxation": {"source": "a calculated one from the Alexandria database", "space_group": "I-4m2", "cell": {"a": 3.9, "c": 6.871}, "sites": [["Ni", "2a", 0, 0, 0], ["Pd", "2b", 0, 0, 0.5], ["Cu", "2c", 0, 0.5, 0.25], ["Ga", "2d", 0, 0.5, 0.75]]}}, "notes_on_the_results": {"notes": ["The formation energy is relative to ferromagnetic fcc Ni, fcc Pd (ferromagnetic in r²SCAN, unlike the real metal; the moments lower that metal by about 10 meV per Pd atom), fcc Cu and α-Ga.", "No lower state came from starting with parallel or opposed spins."]}, "run_times": {"relaxation_and_ground_state": ["The learned potential PET-OMat, first guess at the structure, which DFT may not use (4 atoms): 8 s on 4 vCPUs (Intel Xeon).", "r²SCAN single point, 10 runs: from 7 s (4 atoms, 9×9×9 k-mesh, light settings) to 29 s (8 atoms, 432 k-points, spin-polarised, light settings) on 4 vCPUs (AMD EPYC), summing to 2.1 min.", "r²SCAN single point (8 atoms, 500 k-points, spin-polarised, light settings): 16 s on 16 vCPUs (AMD EPYC).", "r²SCAN relaxation (4 atoms, 800 k-points, 5 steps): 13 s on 4 vCPUs (AMD EPYC).", "r²SCAN relaxation (4 atoms, 4,500 k-points, 6 steps): 15 s on 16 vCPUs (AMD EPYC).", "r²SCAN single point with band energies (4 atoms, 800 k-points, bands at 349 k-points): 18 s on 4 vCPUs (AMD EPYC).", "Together these used 19 vCPU-minutes."]}}